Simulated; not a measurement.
{"formula": "Ta2Ni", "space_group": "I4/mcm", "property": "phonon-limited electrical resistivity", "method": {"name": "Harmonic phonons and their coupling to the electrons by linear response in r²SCAN, without spin–orbit coupling, and then the Boltzmann equation, whose result our own script scales to the converged plasma energy", "program": "dft", "known_error": "In our tests it gave 0.35 to 1.6 times the measured resistivities of 37 compounds, and typically 0.85 times."}, "notes": ["The mesh of phonons stands for a supercell 15 Å wide. The electrons' smearing of 0.4 eV, with which the phonons were calculated, can hide a weak charge-density wave. For the sums over the Fermi surface, the phonons and their coupling were interpolated onto a much denser mesh.", "The resistivity that is given without an axis is the inverse of the conductivity's mean over directions, the mean free path is a mean too, and the plasma energy a root mean square.", "Spin–orbit coupling is left out, which may matter with Ta.", "In our tests on 20 superconductors, λ in r²SCAN was typically 1.5 times the value inferred from experiment."], "caution": "Some of these results are doubtful; see the notes after them.", "values": {"resistivity_300K_microohm_cm": 40, "resistivity_by_axis_300K_microohm_cm": {"a": 48, "c": 31}, "resistivity_rise_300K_percent_per_K": 0.36, "resistivity_77K_microohm_cm": 6.9, "resistivity_of_8nm_wire_along_best_of_three_axes_300K_microohm_cm": null, "current_weighted_mean_free_path_300K_nm": 3.1, "drude_lifetime_300K_fs": 7.7, "electronic_thermal_conductivity_by_wiedemann_franz_300K_W_per_m_K": 18, "plasma_energy_eV": 4.0, "plasma_energy_by_axis_eV": {"a": 3.8, "c": 4.4}, "root_mean_square_fermi_speed_1e6_m_per_s": 0.34, "states_of_both_spins_at_fermi_level_per_eV_per_atom": 0.83, "electron_phonon_coupling_lambda": 0.55, "transport_electron_phonon_coupling": 0.55, "phonon_energy_below_which_half_of_the_transport_coupling_lies_meV": 14, "phonon_energy_below_which_half_of_the_resistivity_at_77K_lies_meV": 13}, "structure": {"cell": {"a": 6.189, "c": 4.842}, "sites": [["Ta", "8h", 0.159, 0.659, 0], ["Ni", "4a", 0, 0, 0.25]], "relaxed_in": "r²SCAN", "starting_structure": "a measured one from the Crystallography Open Database"}, "ground_state": {"method": "r²SCAN", "program": "dft", "energy_above_hull_meV_per_atom": 0, "magnetic_order": "none"}, "notes_on_the_results": {"notes": ["In μΩ cm, the resistivity is 1207 times the transport coupling, λ_tr, over the square of the plasma energy in eV, times 0.96 for how fully 300 K excites the phonons, and times 1.00 for the rest: the current favours the states that scatter least, and the bands change within kT of the Fermi level. The rise with temperature and the value at 77 K are by Ziman's formula, which at 77 K lay 10 to 80% above the full Boltzmann equation in our tests.", "A square wire 8 nm wide along c, the best of three directions at right angles, would have 39.0 μΩ cm, if its walls scatter every electron diffusely. That isn't converged, so it isn't among the values.", "The mean free path isn't scaled to the converged plasma energy, and its convergence with the mesh for the Fermi surface wasn't checked. With an eighth of the points on the mesh for the Fermi surface, the resistivity comes out 2% higher, and changes by up to 2% along single directions, and the wire's differs by 40%. The full mesh's density of states is within 3% of the converged one. The phonons' own mesh wasn't refined. The phonons were calculated directly at none of the wavevectors that would double the primitive cell, so an instability there could be missed."]}, "run_times": {"this_property": ["r²SCAN single point, 2 runs (6 atoms): 5 s (96 k-points) and 10 s (10×10×10 k-mesh) on 4 vCPUs (AMD EPYC).", "r²SCAN relaxation (6 atoms, 8×8×8 k-mesh, 4 steps): 10 s on 4 vCPUs (AMD EPYC).", "r²SCAN DFPT electron–phonon coupling with its ground state, Boltzmann resistivity and Eliashberg equations (6 atoms, 6×6×6 k-mesh, 3×3×3 q-mesh, 18×18×18 fine k- and q-mesh): 37 min on 60 vCPUs (Intel Xeon).", "Together these used 37 vCPU-hours."]}}